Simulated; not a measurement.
{"formula": "UPt2Si2", "space_group": "C2/m", "property": "relaxed structure and formation energy", "method": {"name": "r²SCAN", "program": "dft", "known_error": "On compounds of Pa to Cm in our tests, with or without rVV10, it missed over 50 measured formation enthalpies by 0.07 to 0.08 eV per atom and 147 volumes by 2.2% on average. Its competing phases and elements may have used any of our builds. Put on one zero, their energies agreed within 0.13 meV per atom in nine of ten, but about one magnetic run in fifty ended in another state."}, "notes": ["A learned potential took the relaxation's first steps, and DFT finished it. No distortion of lower symmetry was looked for, except any that an order of spins or orbitals brings, so the crystal may be unstable against one.", "The values with spin–orbit coupling rest on a further run, with no atom moved and the spins started along c. All the others leave it out. With Pa to Cm we haven't tested the coupling's effect on the formation energy against measurement, and it can differ much between functionals and between programs.", "The hull is built from a list of measured and predicted phases of these elements, in the same method. Most of those were relaxed by a learned potential and then loosely by DFT, which in a few left the potential's cell as it was.", "In our tests the cohesive energies of 22 transition metals missed by 0.4 eV per atom on average, and a compound carries its elements' errors in proportion.", "In our tests the cohesive energies of Th to Cm missed by up to 1 eV per atom.", "The states at the Fermi level are averaged over about 0.1 eV.", "The formation energy is relative to α-U, fcc Pt and diamond Si.", "A partly filled 5f shell has several states in r²SCAN, and a calculation can end in one that is up to 0.1 eV per atom above the lowest, with another gap and another ranking of the magnetic orders. In our tests, r²SCAN's volumes for metals with moments on uranium ran from 4% too small to 7% too large. An order of the 5f electrons can distort a crystal far more here than it really does: in our tests it strained a cubic one by 3.5%.", "The moments on uranium are the spins alone, without the orbital moment, which opposes the spin and is usually as large or larger. The real moments on uranium, and their order, may be quite different, and in many such metals they vanish.", "Uranium has no stable isotope, so this crystal is radioactive.", "DFT can miss strong correlation in the 5f bands of uranium, so the real states at the Fermi level may be quite different.", "r²SCAN can give a metal moments that are too large, or that the real one lacks, and can choose the wrong order."], "caution": "Some of these results are doubtful; see the notes after them.", "structure": {"cell": {"a": 6.275, "b": 5.598, "c": 5.839, "beta": 121.79}, "sites": [["U", "2a", 0, 0, 0], ["Pt", "4h", 0, 0.2501, 0.5], ["Si", "4i", 0.3802, 0, 0.7632]], "relaxed_in": "r²SCAN", "before_relaxation": {"source": "a calculated one from the Materials Project", "space_group": "I4/mmm", "cell": {"a": 4.056, "c": 10.379}, "sites": [["U", "2a", 0, 0, 0], ["Pt", "4d", 0, 0.5, 0.25], ["Si", "4e", 0, 0, 0.3894]]}}, "values": {"formation_energy_eV_per_atom": -0.88, "energy_above_hull_meV_per_atom": 98, "cohesive_energy_eV_per_atom": 6.11, "band_gap_eV": 0.0, "states_at_fermi_level_per_eV_per_atom": 0.49, "unenhanced_sommerfeld_coefficient_mJ_per_K2_per_mol_of_atoms": 1.16, "density_g_per_cm3": 13.04, "volume_Å3_per_atom": 17.44, "magnetic_order": "antiferromagnetic", "kind_of_order_is_decided_in_this_method": true, "net_moment_μB_per_formula_unit": 0.0, "formation_energy_with_spin_orbit_eV_per_atom": -0.861, "band_gap_with_spin_orbit_eV": 0.0, "states_at_fermi_level_with_spin_orbit_per_eV_per_atom": 0.61, "dimensions_of_bonding": 3, "is_polar": false, "nearest_neighbours_Å": {"Si–Si": 2.35, "Pt–Si": 2.47, "U–Si": 3.04}, "neighbours": {"U": "8 Si (4 at 3.04, 2 at 3.33 and 2 at 3.37 Å) and 8 Pt (4 at 3.24 and 4 at 3.27 Å) [2 more Si at 3.79 Å]", "Pt": "4 Si (2 at 2.47 and 2 at 2.48 Å), 2 Pt at 2.80 Å and 4 U (2 at 3.24 and 2 at 3.27 Å) [2 more Pt at 3.14 Å]", "Si": "1 Si at 2.35 Å, 4 Pt (2 at 2.47 and 2 at 2.48 Å) and 4 U (2 at 3.04, 1 at 3.33 and 1 at 3.37 Å) [1 more U at 3.79 Å]"}, "lowest_mixture_of_other_formulas": [{"formula": "U2Pt3Si5", "space_group": "Ibam", "share_of_atoms": 0.667, "formation_energy_eV_per_atom": -0.826, "structure_is_from": "Alexandria"}, {"formula": "UPt3Si", "space_group": "I4mm", "share_of_atoms": 0.333, "formation_energy_eV_per_atom": -0.964, "structure_is_from": "Alexandria"}], "energy_above_that_mixture_meV_per_atom": -8}, "measured": ["Measured on UPt2Si2 (CaBe2Ge2 type, P4/nmm): Sommerfeld coefficient 7 mJ/(K²·mol of atoms) (low-temperature C/T, lowest T or extrapolated to 0 K).", "Measured on UPt2Si2 (CaBe2Ge2 type, P4/nmm): Sommerfeld coefficient 6.4 mJ/(K²·mol of atoms).", "Measured on UPt2Si2 (P4/nmm): Sommerfeld coefficient 6.4 mJ/(K² mol of atoms) (roughly).", "Measured on UPt2Si2 (CaBe2Ge2 type, P4/nmm): band gap 0 eV (a metal, no gap).", "Measured on UPt2Si2 (P4/nmm): band gap 0 eV (a metal, no gap).", "Measured on USi2Pt2 (P4/nmm): volume 17.07 Å³/atom (diffraction)."], "notes_on_the_results": {"notes": ["The crystal's structure is within 0.1 Å of space group Fmmm.", "The crystal's relaxation began in space group I4/mmm with 5 atoms in the primitive cell, and didn't keep that symmetry.", "The crystal lies 98 meV per atom above another structure of this formula, one built by analogy with a form of LaPt₂Ge₂, in space group P2_1/c. That structure has a formation energy of −0.977 eV per atom and 17.6 Å³ per atom, and is listed with 20 atoms in its primitive cell. On its own mesh of k-points, that structure's gap is zero in r²SCAN.", "Another structure of this formula, a measured one (COD 1539520) in space group P4/nmm, lies 95 meV per atom below the crystal."]}, "run_times": {"relaxation_and_ground_state": ["r²SCAN single point, 9 runs (spin-polarised): from 14 s (5 atoms, 128 k-points) to 66 s (5 atoms, 972 k-points) on 4 vCPUs (AMD EPYC), summing to 5.0 min.", "r²SCAN single point, 3 runs (10 atoms, spin-polarised): from 26 s (288 k-points, light settings) to 86 s (864 k-points) on 16 vCPUs (AMD EPYC), summing to 2.4 min.", "r²SCAN relaxation (5 atoms, 512 k-points, spin-polarised, 7 steps): 1.9 min on 4 vCPUs (AMD EPYC).", "r²SCAN relaxation (20 atoms, 120 k-points, spin-polarised, 11 steps): 42 min on 32 vCPUs (AMD EPYC).", "r²SCAN relaxation, 3 runs (spin-polarised): from 72 s (10 atoms, 240 k-points, 8 steps) to 32 min (20 atoms, 120 k-points, 15 steps) on 16 vCPUs (AMD EPYC), summing to 38 min.", "r²SCAN single point, 2 runs (light settings): 8 s (5 atoms, 512 k-points) and 33 s (10 atoms, 256 k-points, spin-polarised) on 4 vCPUs (AMD EPYC).", "r²SCAN single point, 5 runs (20 atoms, spin-polarised): from 37 s (144 k-points, light settings) to 3.3 min (432 k-points) on 16 vCPUs (AMD EPYC), summing to 7.5 min.", "r²SCAN relaxation, with its SCF unconverged (20 atoms, 120 k-points, spin-polarised, 4 steps): 8.0 min on 16 vCPUs (AMD EPYC).", "r²SCAN single point with band energies (20 atoms, 432 k-points, bands at 370 k-points, spin-polarised): 4.2 min on 16 vCPUs (AMD EPYC).", "r²SCAN single point with density of states (20 atoms, 60 k-points, 480-point k-mesh for the density of states, spin-polarised): 61 s on 16 vCPUs (AMD EPYC).", "r²SCAN+SOC single point with density of states (20 atoms, 60 k-points, 480-point k-mesh for the density of states): 6.3 min on 16 vCPUs (AMD EPYC).", "Together these used 41 vCPU-hours."]}}